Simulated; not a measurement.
{"formula": "ScNi0.5Pd1.5Sn", "space_group": "Fm-3m", "property": "random alloy", "of": {"alloy": "Sc(Ni1-xPdx)2Sn", "x": 0.75}, "method": {"name": "r²SCAN on a special quasirandom cell of 64 atoms, at 0 K and without the entropy of mixing", "program": "The DFT code, and icet 4.0 for the arrangement", "known_error": "We have no test on such alloys, and in our tests on eight alloys of two metals, the mixing energy missed the measured or fitted one by 17 meV per atom on average, and by 48 in Cu–Au."}, "notes": ["Neither end member was found to have moments, and the cell was calculated without spin.", "The distances are means over each shared site's 8 nearest atoms.", "r²SCAN puts grey tin, the reference for Sn, about 0.1 eV per atom too far below white tin, the metal (against the real difference in Mehl et al., arXiv:2010.07168). So a metal's formation energy can be about 0.1 eV too high for each Sn atom, as our fit to measured intermetallics also finds, with a wide scatter. That changes its energy above the hull only where elemental Sn is a competing phase."], "values": {"mixing_energy_meV_per_atom": 14.4, "interaction_parameter_eV_per_shared_site": 0.154, "formation_energy_eV_per_atom": -0.785, "density_g_per_cm3": 8.67, "volume_Å3_per_atom": 16.89, "volume_above_vegards_law_percent": 0.4, "mean_nearest_neighbour_distances_Å": {"Sc–Ni": 2.77, "Sc–Pd": 2.81, "Ni–Sn": 2.74, "Pd–Sn": 2.82}}, "structure": {"cell": {"a": 6.466}, "sites": [["Sc", "4a", 0, 0, 0], [{"Ni": 0.25, "Pd": 0.75}, "8c", 0.25, 0.25, 0.25], ["Sn", "4b", 0.5, 0.5, 0.5]], "relaxed_in": "r²SCAN", "starting_structure": "one between the relaxed ScNi2Sn and ScPd2Sn, both begun in the structure of ScNi2Sn, which is a measured one from the Crystallography Open Database"}, "ground_state": {"method": "r²SCAN", "program": "dft", "energy_above_hull_meV_per_atom": 16}, "notes_on_the_results": {"notes": ["By a learned potential, ScPd2Sn would distort in this structure and gain 7 meV per atom. Its energy and volume leave that out, while the alloy's cell was free to distort, so the mixing energy may be too low, and the departure from Vegard's law may be the distortion's.", "The mixing energy takes the end members on the cell's own k-points, and would be 14.7 meV per atom with them on their usual meshes. In our tests on small cells of metals, the k-points left errors of up to 4 meV per atom in the mixing energy.", "The structure is the supercell's average, in ScNi2Sn's symmetry, and the atoms lie up to 0.14 Å from its sites. A learned potential took the relaxation's first steps, and DFT finished it.", "The formation energy is relative to hcp Sc (ferromagnetic in r²SCAN, unlike the real metal; the moments lower that metal by about 40 meV per Sc atom), ferromagnetic fcc Ni, fcc Pd (ferromagnetic in r²SCAN, unlike the real metal; the moments lower that metal by about 10 meV per Pd atom) and grey Sn."]}, "run_times": {"this_property": ["r²SCAN single point, 10 runs: from 5 s (4 atoms, 5×5×5 k-mesh, spin-polarised) to 11 s (8 atoms, 256 k-points, spin-polarised, light settings) on 4 vCPUs (AMD EPYC), summing to 75 s.", "r²SCAN relaxation, 2 runs (4 atoms): 7 s (9×9×9 k-mesh, 5 steps) and 13 s (15×15×15 k-mesh, 4 steps) on 4 vCPUs (AMD EPYC).", "r²SCAN single point with band energies (4 atoms, 9×9×9 k-mesh, bands at 132 k-points): 6 s on 4 vCPUs (AMD EPYC).", "r²SCAN single point with density of states (4 atoms, 13×13×13 k-mesh): 6 s on 4 vCPUs (AMD EPYC).", "r²SCAN+SOC single point with density of states (4 atoms, 13×13×13 k-mesh): 11 s on 16 vCPUs (Intel Xeon).", "The learned potential PET-MAD, first guess at the structure, which DFT may not use (4 atoms): 9 s on 4 vCPUs (AMD EPYC).", "r²SCAN single point, 9 runs: from 2 s (4 atoms, 8×8×8 k-mesh, light settings) to 10 s (4 atoms, 1,536 k-points) on 4 vCPUs (AMD EPYC), summing to 47 s.", "r²SCAN single point (64 atoms, 96 k-points): 3.7 min on 16 vCPUs (Intel Xeon).", "r²SCAN relaxation, 2 runs (4 atoms): 4 s (8×8×8 k-mesh, 5 steps) and 8 s (15×15×15 k-mesh, 4 steps) on 4 vCPUs (AMD EPYC).", "r²SCAN relaxation (64 atoms, 48 k-points, 5 steps): 3.4 min on 16 vCPUs (AMD EPYC).", "r²SCAN single point with band energies (4 atoms, 9×9×9 k-mesh, bands at 108 k-points): 4 s on 4 vCPUs (AMD EPYC).", "The learned potential PET-MAD, relaxations of the shaken end members, with the choice of their supercell (64 atoms): 69 s on 4 vCPUs (AMD EPYC).", "icet and the learned potential PET-MAD, search for a special quasirandom structure, and its relaxation to start DFT from (64 atoms): 57 s on 4 vCPUs (AMD EPYC).", "Together these used 2.3 vCPU-hours.", "Of these, the runs added for a random alloy's supercell (methods run: r²SCAN, a learned potential) used 2.2 vCPU-hours.", "A calculation may also rest on runs that weren't added for it.", "Its runs, timed or not, include those on its pure end members."]}}